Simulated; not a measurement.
{"formula": "Pb2Ti4O9F2", "space_group": "C2/m", "property": "spin–orbit splittings at the band edges", "method": {"name": "r²SCAN with spin–orbit coupling", "program": "dft", "known_error": "In our tests on 11 semiconductors with no atom heavier than tellurium, r²SCAN's split-off energies were typically 5% under the measured ones (in Carrier and Wei, arXiv:cond-mat/0403409), while its gaps are usually too narrow, and its spin splittings have had only one test against measurement (Sakano et al., arXiv:1205.3005)."}, "notes": ["The bands, and so the gap, were made self-consistent with spin–orbit coupling, with no atom moved.", "The crystal has an inversion, which with time reversal keeps every level twofold, so no band's spins are split.", "Coordinates of k are in the reciprocal axes of the conventional cell.", "The remaining notes are on the crystal's structure and ground state.", "The gap in r²SCAN is typically 20 to 30% too narrow, by our tests."], "structure": {"cell": {"a": 14.771, "b": 3.819, "c": 10.272, "beta": 133.09}, "sites": [["Pb", "4i", 0.4166, 0, 0.1605], ["Ti", "4i", 0.1214, 0, 0.5469], ["Ti", "4i", 0.16, 0, 0.2255], ["O", "2a", 0, 0, 0], ["O", "4i", 0.0617, 0, 0.6632], ["O", "4i", 0.1202, 0, 0.3527], ["O", "4i", 0.3021, 0, 0.758], ["O", "4i", 0.3517, 0, 0.4293], ["F", "4i", 0.2147, 0, 0.064]], "relaxed_in": "r²SCAN", "starting_structure": "a calculated one from the Materials Project"}, "values": {"r²SCAN_gap_without_the_coupling_eV": 2.73, "r²SCAN_gap_with_the_coupling_eV": 2.72, "valence_top_at": "zone-boundary point k = (0.5, 0.5, −0.5)", "conduction_bottom_at": "zone-boundary point k = (0, 0, 0.5)", "valence_spin_splitting_meV": 0, "valence_spin_splitting_coefficient_α_eV_Å": 0, "conduction_spin_splitting_meV": 0, "conduction_spin_splitting_coefficient_α_eV_Å": 0}, "measured": ["Measured: optical gap 3.0 eV (at an unstated temperature, by diffuse reflectance spectroscopy)."], "ground_state": {"method": "r²SCAN", "program": "dft", "energy_above_hull_meV_per_atom": 0, "magnetic_order": "none"}, "notes_on_the_results": {"notes": ["Without the coupling, neither edge is a threefold level that lies clear of the other bands, so no split-off energy is given."]}, "run_times": {"this_property": ["r²SCAN+SOC single point with band energies (17 atoms, 48 k-points, with a search for the band edges over many further k-points): 15 s on 16 vCPUs (AMD EPYC)."]}}